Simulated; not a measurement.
{"material": "amorphous Ga₀.₆Y₀.₄O₁.₅ on GaN", "family": "amorphous insulators on GaN and silicon carbide", "design": {"channel": "GaN", "host": "Ga", "guest": "Y", "share": 0.4, "nitrogen": 0}, "what": "one cell of amorphous Ga₀.₆Y₀.₄O₁.₅", "formula": "Ga26Y18O66", "method": "Quenched from the melt with the learned potential PET-MAD, which also gave the vibrations, and relaxed with its cell in r²SCAN (our DFT code). The gap with vibrations is from one snapshot, so its difference from the gap at rest is noisy. A gap is at Γ. It passes over one filled level for every 20 anions, and up to as many empty ones that are spread over fewer than ten atoms. The optical permittivity is from r²SCAN in VASP.", "check_against_measurements": {"summary": "Barriers for holes were compared with 18 photoemission values from three groups, mostly of simple oxides on GaN. A change of insulator within one group's values was 0.63 eV off, against 1.03 eV for predicting no change, but among the metal oxides alone it was hardly better than predicting no change. Barriers for electrons failed the same check (1.6 eV off, no better than no change), and oxynitrides, the interface's own dipole and the other properties are unchecked.", "properties": {"barrier for holes": {"bar": "missed, with an error in a change of 0.63 eV, where 0.5 was allowed and predicting no change gives 1.03", "least_change_taken_as_resolved": "0.65 eV"}}, "failed": {"barrier for electrons": "an error in a change of 1.63 eV, against a bar of 0.50 and 1.60 for predicting no change"}}, "known_limit": "Against 12 measured cases on GaN and SiC, ten of this method's conduction edges were within about 0.8 eV, as often high as low. MgO's was about 3 eV too low, and that of an oxide of Al and Ti 1.5 eV too high. So a change in the barrier for electrons between insulators was no better than predicting none.", "caveats": ["By our own rule, a cell is partly crystallised if its cations' strongest Bragg peak is over half a perfect crystal's. Glassy ones have 0.15 to 0.4 of it, and some lie between.", "The hybrid's gaps of these glasses can miss those of real films by about 2 eV either way. Silica's is 9.9 eV against a measured 8.9 (Afanas'ev and Stesmans, 2000), and MgO's barriers on GaN are 2.3 eV for holes and 0.1 for electrons, against a measured 1.2 and 2.8 (Supardan and colleagues, 2019)."], "quench_ps": 14.1, "partly_crystallised": false, "density_g_cm3": 4.967, "optical_permittivity_zz": 3.486, "gap_ev": {"r2scan": 3.439, "hse06": 4.515, "dielectric_dependent_pbe0": 5.605, "dielectric_dependent_pbe0_with_vibrations": 5.438}, "cations": {"Ga": {"anions_around": 4.269, "median_bond_angstrom": 1.868}, "Y": {"anions_around": 6.667, "median_bond_angstrom": 2.304}}, "largest_force_left_ev_angstrom": 0.028, "structure_from_learned_potential": {"lattice_angstrom": [[11.452, 0.0, 0.0], [0.0, 11.452, 0.0], [0.0, 0.0, 11.452]], "sites_fractional": [["Y", 0.4665, 0.1484, 0.1398], ["O", 0.1098, 0.6773, 0.0076], ["O", 0.7304, 0.3644, 0.2301], ["Ga", 0.191, 0.5967, 0.3381], ["Ga", 0.8293, 0.4796, 0.9465], ["Y", 0.6511, 0.8093, 0.5627], ["O", 0.2817, 0.1448, 0.1729], ["Ga", 0.3308, 0.1907, 0.662], ["Ga", 0.4259, 0.5821, 0.1863], ["O", 0.1062, 0.6826, 0.7314], ["Ga", 0.4523, 0.5542, 0.4711], ["O", 0.0788, 0.9032, 0.8598], ["Y", 0.3072, 0.8914, 0.2222], ["Ga", 0.8087, 0.9009, 0.3762], ["Ga", 0.0371, 0.1375, 0.6511], ["Ga", 0.6171, 0.2368, 0.6772], ["O", 0.8939, 0.5311, 0.0813], ["Y", 0.2, 0.0582, 0.8848], ["Ga", 0.0845, 0.8467, 0.3905], ["O", 0.4603, 0.2313, 0.3185], ["O", 0.8877, 0.2089, 0.1501], ["O", 0.2244, 0.0713, 0.6921], ["O", 0.8298, 0.8288, 0.8713], ["Ga", 0.6895, 0.7448, 0.8875], ["O", 0.5801, 0.5292, 0.1537], ["O", 0.333, 0.7417, 0.8852], ["Ga", 0.1892, 0.6995, 0.5905], ["O", 0.5098, 0.9558, 0.5993], ["O", 0.6146, 0.7451, 0.7442], ["O", 0.218, 0.5084, 0.8913], ["O", 0.1043, 0.6195, 0.4734], ["O", 0.084, 0.3766, 0.0409], ["O", 0.8334, 0.7563, 0.5853], ["Y", 0.4287, 0.6867, 0.7278], ["Y", 0.5507, 0.0577, 0.4254], ["Y", 0.3902, 0.4029, 0.9173], ["O", 0.2615, 0.2501, 0.9407], ["O", 0.9908, 0.8809, 0.1028], ["O", 0.474, 0.1888, 0.7396], ["O", 0.7521, 0.3428, 0.9878], ["Ga", 0.6875, 0.5108, 0.2813], ["O", 0.0957, 0.5439, 0.2183], ["O", 0.5463, 0.6447, 0.5603], ["O", 0.4388, 0.3996, 0.5362], ["Y", 0.5964, 0.8427, 0.1722], ["Ga", 0.8693, 0.3708, 0.6823], ["O", 0.2734, 0.3328, 0.7098], ["O", 0.7747, 0.7931, 0.1138], ["Y", 0.9653, 0.8279, 0.7162], ["O", 0.8125, 0.6012, 0.3089], ["Ga", 0.7705, 0.1036, 0.1796], ["O", 0.3999, 0.9608, 0.3686], ["O", 0.738, 0.589, 0.8755], ["Ga", 0.6401, 0.3772, 0.0955], ["O", 0.4825, 0.5135, 0.7957], ["O", 0.3267, 0.5012, 0.0894], ["Y", 0.1121, 0.3622, 0.823], ["O", 0.2482, 0.9139, 0.0337], ["O", 0.9349, 0.7976, 0.3567], ["O", 0.4329, 0.7406, 0.1885], ["O", 0.3621, 0.1441, 0.5135], ["O", 0.9491, 0.4159, 0.4023], ["O", 0.5829, 0.4761, 0.3949], ["Ga", 0.164, 0.5211, 0.0673], ["O", 0.3539, 0.5638, 0.3394], ["O", 0.0464, 0.1778, 0.8088], ["O", 0.2072, 0.3813, 0.4435], ["O", 0.8187, 0.5059, 0.6121], ["O", 0.1534, 0.9875, 0.3377], ["Ga", 0.8487, 0.8974, 0.0153], ["Ga", 0.5321, 0.3252, 0.4262], ["Ga", 0.4153, 0.8663, 0.9661], ["Y", 0.9457, 0.3854, 0.2151], ["O", 0.9189, 0.3884, 0.8442], ["O", 0.0716, 0.1217, 0.0288], ["Ga", 0.283, 0.4224, 0.578], ["Y", 0.9069, 0.6015, 0.4788], ["O", 0.6253, 0.0675, 0.2293], ["Ga", 0.1929, 0.6647, 0.8643], ["O", 0.7936, 0.0468, 0.0219], ["Ga", 0.1096, 0.8417, 0.0027], ["O", 0.4564, 0.9587, 0.102], ["O", 0.5697, 0.7991, 0.9785], ["O", 0.1106, 0.849, 0.5482], ["Ga", 0.8021, 0.0753, 0.6212], ["Y", 0.291, 0.9567, 0.5373], ["O", 0.4158, 0.9836, 0.8536], ["Ga", 0.5218, 0.026, 0.7436], ["O", 0.0369, 0.39, 0.6442], ["O", 0.51, 0.3051, 0.0403], ["Y", 0.9269, 0.6913, 0.1756], ["O", 0.7402, 0.9903, 0.5012], ["O", 0.3209, 0.7934, 0.615], ["O", 0.6174, 0.2215, 0.5158], ["O", 0.3091, 0.5775, 0.5955], ["Y", 0.8979, 0.2027, 0.9527], ["O", 0.0965, 0.1825, 0.5076], ["O", 0.0992, 0.2521, 0.2457], ["O", 0.9425, 0.0041, 0.6558], ["Ga", 0.1743, 0.2422, 0.0857], ["Y", 0.0306, 0.0715, 0.2091], ["Ga", 0.0536, 0.3398, 0.4912], ["O", 0.8623, 0.0172, 0.2815], ["O", 0.1836, 0.7571, 0.2962], ["O", 0.6794, 0.0888, 0.731], ["Y", 0.2544, 0.2039, 0.3615], ["O", 0.6603, 0.8382, 0.3613], ["O", 0.7011, 0.3529, 0.734], ["O", 0.8785, 0.2173, 0.6244], ["Y", 0.6551, 0.5368, 0.7071]]}, "structure_after_r2scan": {"lattice_angstrom": [[11.331, 0.088, -0.004], [0.088, 11.552, -0.038], [-0.004, -0.038, 11.415]], "sites_fractional": [["Y", 0.4665, 0.1486, 0.1384], ["O", 0.1057, 0.6787, 0.0073], ["O", 0.7326, 0.3669, 0.2309], ["Ga", 0.1916, 0.6011, 0.3353], ["Ga", 0.8291, 0.4801, 0.9466], ["Y", 0.6495, 0.8083, 0.5612], ["O", 0.281, 0.1396, 0.1735], ["Ga", 0.33, 0.1915, 0.6635], ["Ga", 0.4255, 0.5846, 0.1856], ["O", 0.1059, 0.6834, 0.7293], ["Ga", 0.4518, 0.5531, 0.4734], ["O", 0.0791, 0.9041, 0.8585], ["Y", 0.3061, 0.8946, 0.2227], ["Ga", 0.8082, 0.9014, 0.3748], ["Ga", 0.0392, 0.1366, 0.6499], ["Ga", 0.6159, 0.2363, 0.6785], ["O", 0.893, 0.5319, 0.0819], ["Y", 0.1988, 0.0576, 0.885], ["Ga", 0.0836, 0.8483, 0.3896], ["O", 0.4596, 0.2319, 0.3193], ["O", 0.8858, 0.2083, 0.1513], ["O", 0.2217, 0.0745, 0.6912], ["O", 0.8288, 0.8302, 0.87], ["Ga", 0.69, 0.7446, 0.8869], ["O", 0.5813, 0.5313, 0.1538], ["O", 0.3283, 0.7411, 0.886], ["Ga", 0.1907, 0.701, 0.5887], ["O", 0.5095, 0.9563, 0.6], ["O", 0.6146, 0.7455, 0.7431], ["O", 0.2144, 0.5069, 0.8924], ["O", 0.106, 0.6203, 0.472], ["O", 0.084, 0.3758, 0.0427], ["O", 0.8333, 0.7543, 0.5863], ["Y", 0.429, 0.6886, 0.7303], ["Y", 0.551, 0.0587, 0.426], ["Y", 0.3913, 0.4017, 0.9151], ["O", 0.2632, 0.2482, 0.9419], ["O", 0.9911, 0.8831, 0.1027], ["O", 0.4734, 0.1874, 0.7431], ["O", 0.753, 0.3447, 0.9892], ["Ga", 0.6889, 0.5122, 0.283], ["O", 0.0948, 0.5464, 0.2173], ["O", 0.5478, 0.6438, 0.5602], ["O", 0.4428, 0.4003, 0.5399], ["Y", 0.5952, 0.841, 0.1717], ["Ga", 0.8688, 0.3684, 0.6814], ["O", 0.2769, 0.3347, 0.7136], ["O", 0.7748, 0.7935, 0.111], ["Y", 0.965, 0.8293, 0.7146], ["O", 0.8134, 0.6028, 0.3094], ["Ga", 0.7698, 0.1032, 0.1804], ["O", 0.3996, 0.9626, 0.3695], ["O", 0.7392, 0.5899, 0.8737], ["Ga", 0.6394, 0.379, 0.0972], ["O", 0.4813, 0.5149, 0.7969], ["O", 0.3271, 0.5022, 0.0897], ["Y", 0.1119, 0.3581, 0.825], ["O", 0.2481, 0.914, 0.0331], ["O", 0.9347, 0.7973, 0.3554], ["O", 0.4315, 0.7417, 0.188], ["O", 0.3642, 0.1432, 0.5159], ["O", 0.9516, 0.4169, 0.4014], ["O", 0.5825, 0.4742, 0.3942], ["Ga", 0.1626, 0.5199, 0.0664], ["O", 0.3549, 0.5666, 0.3394], ["O", 0.0441, 0.1773, 0.8093], ["O", 0.2111, 0.3771, 0.4469], ["O", 0.8187, 0.5024, 0.6097], ["O", 0.152, 0.9869, 0.3379], ["Ga", 0.8483, 0.8985, 0.0147], ["Ga", 0.5336, 0.3249, 0.4266], ["Ga", 0.4122, 0.8666, 0.9661], ["Y", 0.9452, 0.3855, 0.2143], ["O", 0.9182, 0.3878, 0.8435], ["O", 0.0715, 0.1232, 0.0288], ["Ga", 0.2847, 0.423, 0.5812], ["Y", 0.9082, 0.5996, 0.4798], ["O", 0.6244, 0.069, 0.2315], ["Ga", 0.1899, 0.6616, 0.864], ["O", 0.7922, 0.0475, 0.0218], ["Ga", 0.1099, 0.8417, 0.0011], ["O", 0.4569, 0.9593, 0.102], ["O", 0.5668, 0.7973, 0.9772], ["O", 0.1115, 0.8493, 0.5474], ["Ga", 0.8031, 0.0758, 0.6193], ["Y", 0.2927, 0.9563, 0.5381], ["O", 0.4137, 0.9808, 0.8513], ["Ga", 0.5228, 0.0261, 0.7448], ["O", 0.0384, 0.3859, 0.6448], ["O", 0.5097, 0.3058, 0.0426], ["Y", 0.9291, 0.6913, 0.1751], ["O", 0.7404, 0.989, 0.5013], ["O", 0.3238, 0.7924, 0.612], ["O", 0.6184, 0.2201, 0.5167], ["O", 0.3102, 0.5771, 0.597], ["Y", 0.8955, 0.2023, 0.9533], ["O", 0.0965, 0.1813, 0.505], ["O", 0.0994, 0.2522, 0.2459], ["O", 0.945, 0.0045, 0.6544], ["Ga", 0.1748, 0.2411, 0.0868], ["Y", 0.0309, 0.0726, 0.2091], ["Ga", 0.0553, 0.3383, 0.4906], ["O", 0.8626, 0.0165, 0.2816], ["O", 0.1837, 0.759, 0.2936], ["O", 0.6805, 0.0884, 0.731], ["Y", 0.2558, 0.2019, 0.363], ["O", 0.6599, 0.8385, 0.36], ["O", 0.6991, 0.3526, 0.7333], ["O", 0.8784, 0.2162, 0.6226], ["Y", 0.6546, 0.5364, 0.7052]]}, "run_times": ["r²SCAN and HSE06 on the channel's crystal in our DFT code (4 atoms): 11 s on 16 vCPUs (Intel Xeon).", "melt, quench and vibrations of the glass with PET-MAD, 6 runs (110 atoms): 1,584 to 2,793 s each on 4 vCPUs (AMD EPYC).", "r²SCAN relaxation of the glass in our DFT code, 6 runs (110 atoms): 148 to 642 s each on 16 vCPUs (AMD EPYC).", "levels of the glass in our DFT code, once with HSE06 and twice with dielectric-dependent PBE0, 6 runs (110 atoms): 291 to 576 s each on 16 vCPUs (AMD EPYC).", "melt and quench of the insulator on the channel with PET-MAD, 10 runs (297 atoms): 1,192 to 2,265 s each on 16 vCPUs (AMD EPYC, Intel Xeon).", "r²SCAN relaxation of the stack in our DFT code, 10 runs (387 atoms): 355 to 868 s each on 16 vCPUs (AMD EPYC)."]}